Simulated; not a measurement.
{"formula": "Ba3Ag2Al7", "space_group": "R-3m", "property": "orbital make-up of the electronic states", "method": {"name": "r²SCAN, with Löwdin's projections of the states", "program": "our DFT code", "known_error": "In our tests on 61 crystals, our DFT code and VASP agreed within 0.05 eV on a centre and 1 point on a share nine times in ten, but another choice of orbitals often changes a share by 10 to 60% of itself, and typically moves a centre by 0.1 eV, or by 0.3 for an early metal's d and 0.7 for a metal's p."}, "notes": ["Our DFT code projects the states on free atoms' orbitals, made orthogonal by Löwdin's method, and our own script averages over energy, so counts and shares are approximate.", "A shell's centre is the mean energy of the middle 80% of its filled states, over all its element's atoms, and its marks are the means around their 10% and 90% points. Its count includes its share of the bonds, so a formally empty shell has one too.", "Energies are from the Fermi level, and states are counted down to −12 eV, or −17 for Ba 5p and Al 3p. A shell may have gaps between its marks, so its centre is a mean and needn't be a level. Weight in a distant band can pull a mark far out, and the centre too.", "Densities of states are of both spins, and are converged to about 5%, except beside narrow peaks and in dips. Those at the Fermi level are averaged over about 0.1 eV, so beside a steep edge they take in its tail.", "The rest of the states lies in shells that aren't named, such as most elements' outer s, or in no orbital, as between the atoms. Most metals' empty p shells aren't projected on, so their neighbours' counts and shares take in part of that weight.", "The empty d shell of Ba is projected on for the shares, and not for the counts.", "The d shell of Ba is wide enough to take in part of the neighbours' states, so its weight at the Fermi level can be too high.", "These states are calculated without spin–orbit coupling, which would split Ba 5p."], "values": {"filled_shells": {"Ba 5p": {"electrons_per_atom": 5.9, "centre_eV": -13.43, "lower_mark_eV": -13.9, "upper_mark_eV": -12.1}, "Ag 4d": {"electrons_per_atom": 9.8, "centre_eV": -5.36, "lower_mark_eV": -6.2, "upper_mark_eV": -4.4}, "Al 3p": {"electrons_per_atom": 2.5, "centre_eV": -2.45, "lower_mark_eV": -7.2, "upper_mark_eV": -0.4}}, "states_at_the_fermi_level_per_eV_per_atom": 0.43, "mean_states_per_eV_per_atom_in_ranges_from_the_fermi_level": {"−1.5 to 0 eV": 0.56, "−0.3 to 0 eV": 0.46, "0 to 0.3 eV": 0.42, "0 to 1.5 eV": 0.33}, "shares_at_the_fermi_level_percent": {"Al 3p": 53, "Ba 5d": 29, "Ag 4d": 2, "the rest": 15}, "states_at_the_fermi_level_per_eV_per_atom_of_its_element": {"Ba 5d": 0.5, "Ag 4d": 0.052, "Al 3p": 0.39}}, "structure": {"cell": {"a": 5.933, "c": 27.997}, "sites": [["Ba", "3a", 0, 0, 0], ["Ba", "6c", 0, 0, 0.1438], ["Ag", "6c", 0, 0, 0.3364], ["Al", "3b", 0, 0, 0.5], ["Al", "18h", 0.1636, 0.8364, 0.2551]], "relaxed_in": "r²SCAN", "starting_structure": "a calculated one from the Alexandria database"}, "ground_state": {"method": "r²SCAN", "program": "our DFT code", "energy_above_hull_meV_per_atom": 60, "magnetic_order": "none"}, "notes_on_the_results": {"notes": ["Within 1.5 eV of the Fermi level the density of states, per eV and atom and averaged over about 0.1 eV, is highest (0.77) at −1.15 eV. It stays above half of that from −1.38 to +0.42 eV. Within 1.5 eV of the Fermi level it is lowest (0.25) at +1.00 eV."]}, "run_times": {"this_property": ["Our DFT code, r²SCAN single point with density of states, 2 runs (12 atoms, 7×7×7 k-mesh, 13×13×13 k-mesh for the density of states): 23 to 29 s each on 16 vCPUs (AMD EPYC).", "Of these, the runs added for the analysis of the shells (methods run: r²SCAN) used 6.1 vCPU-minutes.", "Of these, the runs added for the analysis of the Fermi level (methods run: r²SCAN) used 7.7 vCPU-minutes.", "A calculation may also rest on runs that weren't added for it."]}}